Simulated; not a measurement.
{"formula": "Dy2Ti2O5Se2", "space_group": "I4/mmm", "property": "refractive index and optical absorption", "method": {"name": "r²SCAN by independent particles, moved to HSE06's gap, without excitons, local fields, phonons or spin–orbit coupling", "program": "our DFT code", "known_error": "We have no test with 4f electrons held in the core, and in our tests on 54 other crystals with direct gaps over 1.2 eV, it missed the refractive index measured below the gap by 3% on average."}, "notes": ["The onsets share the error of HSE06's gap. In our tests on six semiconductors with 4f electrons in the core, HSE06's gap was narrower than the measured one, mostly an edge of absorption, by 0.35 eV on average and by up to 0.6.", "The remaining notes are on the crystal's structure and ground state.", "Dy is calculated as trivalent, with its 4f electrons held in the core, so their moment and levels are left out. Its PAW file is pslibrary's, regenerated with an added f projector that was set by agreement with VASP."], "caution": "Some of these results are doubtful; see the notes after them.", "values": {"refractive_index_at_long_wavelengths": 2.52, "electronic_permittivity": 6.35, "refractive_index_at_589_nm": 2.81, "refractive_index_at_589_nm_by_polarisation": {"across c": 2.7, "along c": 3.03}, "birefringence_at_long_wavelengths": 0.12, "birefringence_at_589_nm": 0.331, "abbe_number": null, "onset_of_direct_absorption_at_1_per_μm_eV": 2.05, "onset_above_band_gap_eV": 0.85, "onset_of_direct_absorption_at_10_per_μm_eV": 2.96, "direct_absorption_at_589_nm_per_μm": 3.8, "efficiency_of_an_ideal_solar_cell_0.5_μm_thick_by_direct_absorption_percent": 12.5}, "structure": {"cell": {"a": 3.796, "c": 23.944}, "sites": [["Dy", "4e", 0, 0, 0.343], ["Ti", "4e", 0, 0, 0.0751], ["O", "2a", 0, 0, 0], ["O", "8g", 0, 0.5, 0.0943], ["Se", "4e", 0, 0, 0.2018]], "relaxed_in": "r²SCAN", "starting_structure": "a calculated one from the Alexandria database"}, "ground_state": {"method": "r²SCAN", "program": "our DFT code", "energy_above_hull_meV_per_atom": 0, "magnetic_order_without_4f_moments": "none"}, "notes_on_the_results": {"notes": ["Every transition is moved up by 0.73 eV, which makes the least direct gap 1.19 eV, as in HSE06. That is also its band gap.", "The transition across r²SCAN's least direct gap, at Γ, is forbidden or nearly so: its Kane energy 2|p|²/m is under 0.01 eV. The first transition at that point whose mean Kane energy is 1 eV or more lies 2.31 eV higher.", "Direct absorption that is under 1 per μm, but can still matter in a thick piece, begins at the least direct gap of 1.19 eV.", "The polarisations' onsets lie close together: their spread, from where one reaches 1 per μm to where all do, is 0.02 eV.", "Up to 8 eV, the mean ε₂, smoothed by 0.1 eV, has peaks of 2.8 at 3.1 eV, 9.4 at 6.0 eV and 6.3 at 7.5 eV.", "Light of 589 nm lies above the direct gap, so the index there is the real part of a complex one, which we haven't tested and which can change fast with the wavelength. The mean index rises by 0.0995 from 656 to 486 nm, for an Abbe number of 18.1, which doesn't count, since the crystal absorbs at or near those wavelengths.", "Sunlight (AM1.5G) offers 40.4 mA/cm² above the band gap of 1.19 eV, of which a film 500 nm thick on a mirror, with no reflection at its front, absorbs 15.6. With only the radiative loss of a perfect absorber with that gap, a film's efficiency would be 12.5%. That is as uncertain as the absorption near the edge.", "The shift exceeds the gap that it corrects, so the strength of the absorption near the edge is uncertain. The 4f electrons of Dy are held in the core, so every transition from or to them is missing, and the real crystal can absorb light below these onsets.", "The remaining notes are on the crystal's structure and ground state.", "In r²SCAN, a gap as narrow as this crystal's is often half the real one, or less."]}, "run_times": {"this_property": ["Our DFT code, HSE06 single point with band energies (11 atoms, 147 k-points, bands at 2 k-points): 2.4 min on 16 vCPUs (Intel Xeon).", "Our DFT code, r²SCAN single point with independent-particle optics (11 atoms, 243 k-points, 111 bands, k·p interpolation between the k-points): 1.7 min on 4 vCPUs (Intel Xeon).", "Our DFT code, r²SCAN single point with independent-particle optics (11 atoms, 243 k-points, 1 k-point for the optics, 34 empty bands): 34 s on 4 vCPUs (Intel Xeon).", "Together these used 48 vCPU-minutes."]}}